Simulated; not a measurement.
{"formula": "MgSiAsP", "space_group": "I2_12_12_1", "property": "point defect", "of": {"defect": "C on P's site"}, "method": {"name": "r²SCAN supercell at one k-point, searched from several starting structures in PBEsol, corrected for its size, and set against HSE06's band edges", "program": "VASP 6.6.1, with our DFT code for the band edges and the permittivity, and pydefect 0.10.1 for the correction", "known_error": "Twenty-four acceptors' levels were 0.26 eV from measured ones on average, and mostly too deep; formation energies were 0.5 eV off for Schottky and Frenkel pairs, nearly all in halides, and a like calculation of neutral oxygen vacancies was 0.8 eV off."}, "notes": ["Charges from +1 to −1 were calculated, in a supercell of 48 atoms whose images lie 10.6 Å apart. There, at one mean-value k-point, away from Γ, VASP relaxed eleven defect structures with PBEsol, and then, with r²SCAN, the best at each charge that the defect held. A relaxation stops, often at its first step in the second functional, once it is predicted to gain under 4 meV more in the first or 8 meV in the second, and that gain is counted. One that runs out of steps may have up to 50 meV left. The size correction (after Kumagai and Oba) uses a static permittivity of 10.3 to 10.7 by axis.", "The remaining notes are on the crystal's structure and ground state.", "The gap in r²SCAN is typically 20 to 30% too narrow, by our tests."], "caution": "Some of these results are doubtful; see the notes after them.", "values": {"host_band_gap_eV": 1.89, "stable_charges": [0, -1], "transition_levels": [{"charges": "0/-1", "above_valence_band_eV": 0.14, "below_conduction_band_eV": 1.75, "kind": "probably a shallow acceptor"}], "formation_energy_with_fermi_level_at_valence_band_top_eV": {"+1": 3.26, "0": 3.09, "-1": 3.23}, "formation_energy_with_fermi_level_in_mid_gap_eV": 2.29, "growth_for_these_energies": {"favours_the_defect": "most", "chemical_potentials_from_elements_at_0_K_eV": {"C": -0.32, "P": -0.27}, "in_equilibrium_with": ["solid MgSiAs₂ from the Materials Project", "solid MgSiP₂ from the Materials Project", "solid Mg₃As₂ from the Materials Project", "solid MgAs₄ from the Materials Project", "solid SiC from the Materials Project"]}, "unpaired_electrons": {"0": 1, "-1": 0}}, "structure": {"cell": {"a": 5.78, "b": 5.853, "c": 10.44}, "sites": [["Mg", "4c", 0, 0.25, 0.1172], ["Si", "4c", 0, 0.25, 0.621], ["As", "4a", 0.2838, 0, 0.25], ["P", "4b", 0.25, 0.5452, 0]], "relaxed_in": "r²SCAN", "starting_structure": "a calculated one, made by putting other elements into a structure from the Materials Project or the Crystallography Open Database and relaxing it with the learned potential PET-OMat"}, "ground_state": {"method": "r²SCAN", "program": "our DFT code", "energy_above_hull_meV_per_atom": 5, "magnetic_order": "none"}, "notes_on_the_results": {"notes": ["Aligned by the mean electrostatic potential, HSE06's valence-band top lies 0.27 eV below r²SCAN's, and its conduction-band bottom 0.06 eV above r²SCAN's, whose gap is 1.56 eV with the supercell's settings. Unless it is said below, a deep level stays put while those edges move, so its depth changes by that edge's shift.", "No positive state was found to be stable in the gap (though the crossing (+1/0) lies only 0.17 eV inside the valence band). At a charge of 0 the hole has a wide orbital made of the band's own states, so that hole's energy is counted from the valence-band top, and moves with it from r²SCAN to HSE06.", "At a charge of −1, it has 2 Si at 1.85 Å and 2 Mg at 2.24 Å, where P had 2 Si at 2.26 Å and 2 Mg at 2.56 Å. At a charge of 0, with one unpaired electron, it has 2 Si at 1.85 Å and 2 Mg at 2.27 Å, where P had 2 Si at 2.26 Å and 2 Mg at 2.56 Å.", "At a charge of +1 it or the atoms near it can rearrange, but the best such structure that was found misses being stable by 0.17 eV where it comes nearest: it has 2 Si at 1.88 to 1.93 Å, 1 P at 1.98 Å and 1 Mg at 2.28 Å, where P had 2 Si at 2.26 Å and 2 Mg at 2.56 Å (of which 1 Mg is now 3.91 Å away), and lies 0.9 Å off the site, and one P atom has moved 1.0 Å towards the defect's site.", "These energies put the crystal 5 meV per atom above its competing phases of other formulas, which is within the functional's error, so it is taken as level with them, which narrows the chemical potentials' range or fixes them.", "The level (0/−1) is probably shallow, since nearly all of its depth is the correction for the cell's size. Only the nearest neighbours are listed, so longer bonds may be left out."]}, "run_times": {"this_property": ["Our DFT code, r²SCAN single point (8 atoms, 72 k-points): 10 s on 4 vCPUs (AMD EPYC).", "Our DFT code, HSE06 single point with band energies (8 atoms, 4×4×4 k-mesh, bands at 3 k-points): 42 s on 16 vCPUs (AMD EPYC).", "Our DFT code, r²SCAN single point with band energies (8 atoms, 5×5×5 k-mesh, bands at 4 k-points): 11 s on 4 vCPUs (AMD EPYC).", "Our DFT code, r²SCAN DFPT Γ-point phonons, permittivity and Born charges with their ground state (8 atoms, 96 k-points, further k-points of its own for the field's response): 31 s on 16 vCPUs (AMD EPYC).", "pydefect, finite-size charge corrections, 13 runs: 2 to 3 s each on 4 vCPUs (AMD EPYC), summing to 28 s.", "Its runs, timed or not, include those on the perfect crystal, and any on an element, but not those behind its hull of competing phases."]}}